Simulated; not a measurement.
{"formula": "CsPbSbBr6", "space_group": "P312", "property": "band gap", "method": {"name": "HSE06, without phonons or spin–orbit coupling, but for the values that name the coupling", "program": "dft", "known_error": "In our tests on ten halides of Tl or Pb, HSE06 without spin–orbit coupling missed the measured gap by 0.3 eV on average, either way."}, "notes": ["The change that spin–orbit coupling makes to the gap is from HSE06 made self-consistent with it.", "In our tests on five halides of Tl or Pb, HSE06's gap with the coupling was 0.4 to 1.0 eV narrower than the measured one.", "Coordinates of k are in the reciprocal axes of the conventional cell."], "values": {"band_gap_eV": 3.51, "gap_type": "direct", "valence_top_at": "A", "conduction_bottom_at": "A", "least_direct_gap_eV": 3.51, "band_gap_with_spin_orbit_eV": 3.15, "gap_type_with_spin_orbit": "indirect, but nearly direct", "least_direct_gap_with_spin_orbit_eV": 3.17}, "structure": {"cell": {"a": 7.604, "c": 7.468}, "sites": [["Cs", "1a", 0, 0, 0], ["Pb", "1d", "1/3", "2/3", 0.5], ["Sb", "1f", "2/3", "1/3", 0.5], ["Br", "6l", 0.3925, 0.0205, 0.7285]], "relaxed_in": "r²SCAN+rVV10", "starting_structure": "a guess, made by putting other elements into a known structure and scaling its cell"}, "ground_state": {"method": "r²SCAN+rVV10", "program": "dft", "energy_above_hull_meV_per_atom": 73, "band_gap_eV": 3.07, "band_gap_with_spin_orbit_eV": 2.71, "magnetic_order": "none"}, "notes_on_the_results": {"notes": ["The valence bands are as high at a point near k = (0.24, 0.24, 0.44), to within 0.01 eV."]}, "run_times": {"this_property": ["HSE06 single point with band energies, 2 runs (9 atoms): 21 s (12 k-points, bands at 3 k-points) and 29 s (3×3×3 k-mesh, bands at 5 k-points) on 16 vCPUs (Intel Xeon).", "HSE06+SOC single point with band energies (9 atoms, 12 k-points, bands at 3 k-points): 3.9 min on 16 vCPUs (Intel Xeon).", "Together these used 75 vCPU-minutes."]}}